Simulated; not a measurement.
{"formula": "La2NiGa10", "space_group": "I4/mmm", "property": "electric field gradients and quadrupole couplings", "method": {"name": "r²SCAN", "program": "our DFT code", "known_error": "In our tests on 74 crystals, 83 quadrupole couplings of various elements lay typically 10% from the measured ones, and within 25% four times in five, though small ones can be far off."}, "notes": ["The gradients are for atoms at rest. Vzz is the tensor's principal value of largest size. A coupling is the size of eQVzz/h, for the isotope's tabulated quadrupole moment Q (Stone, IAEA, INDC(NDS)-0833, 2021). A site's number counts its element's sites in the structure's order.", "The gradient at Ni is less sure than the known error says. In our repeats of gradients over 0.3 × 10²¹ V/m² that passed our other checks, our DFT code's and VASP's sizes differed by over a quarter at 17 of 48 sites of Ni and 12 of 44 of Ir, against 4% of all others."], "caution": "Some of these results are doubtful; see the notes after them.", "values": {"sites": {"La": {"Vzz_1e21_V_per_m2": 3.73, "asymmetry": 0.0, "isotope": "139La", "quadrupole_coupling_size_MHz": 18.6, "highest_NQR_line_MHz": 3.98}, "Ni": {"Vzz_1e21_V_per_m2": -1.56, "asymmetry": 0.0, "isotope": "61Ni", "quadrupole_coupling_size_MHz": 6.12, "highest_NQR_line_MHz": 3.06}, "Ga1": {"Vzz_1e21_V_per_m2": -5.82, "asymmetry": 0.0, "Vzz_axis": "along c", "isotope": "69Ga", "quadrupole_coupling_size_MHz": 24.0, "highest_NQR_line_MHz": 12.0}, "Ga2": {"Vzz_1e21_V_per_m2": -0.9, "asymmetry": 0.0, "Vzz_axis": "along c (towards a neighbouring Ga)", "isotope": "69Ga", "quadrupole_coupling_size_MHz": 3.71, "highest_NQR_line_MHz": 1.85}, "Ga3": {"Vzz_1e21_V_per_m2": -0.35, "asymmetry": 0.0, "Vzz_axis": "along c (towards a neighbouring Ga)", "isotope": "69Ga", "quadrupole_coupling_size_MHz": 1.46, "highest_NQR_line_MHz": 0.731}, "Ga4": {"Vzz_1e21_V_per_m2": 8.0, "asymmetry": 0.17, "Vzz_axis": "at right angles to c", "isotope": "69Ga", "quadrupole_coupling_size_MHz": 33.1, "highest_NQR_line_MHz": 16.6}}}, "structure": {"cell": {"a": 4.342, "c": 26.095}, "sites": [["La", "4e", 0, 0, 0.1428], ["Ni", "2a", 0, 0, 0], ["Ga", "4d", 0, 0.5, 0.25], ["Ga", "4e", 0, 0, 0.3036], ["Ga", "4e", 0, 0, 0.397], ["Ga", "8g", 0, 0.5, 0.0484]], "relaxed_in": "r²SCAN", "starting_structure": "a calculated one from the Materials Project"}, "ground_state": {"method": "r²SCAN", "program": "our DFT code", "energy_above_hull_meV_per_atom": 0, "magnetic_order": "none"}, "notes_on_the_results": {"notes": ["At Ga2, a coarser mesh of k-points changes the gradient by 12%.", "At Ga3, a coarser mesh of k-points changes the gradient by 8%.", "By Löwdin's projections, Ga1's p orbital along the axis of Vzz holds 0.77 electrons, and the two across it 0.63 each on average; Ga2's p orbital along the axis of Vzz holds 0.75 electrons, and the two across it 0.76 each on average; Ga4's p orbital along the axis of Vzz holds 0.58 electrons, and the two across it 0.77 each on average. These counts move charge from anions to cations, so they compare only between sites with like neighbours, and to about 0.03 electron. In our tests an imbalance of under 0.2 electron followed the gradient poorly.", "At La and Ni, a coarser mesh of k-points may change the gradient by up to a quarter, or by 0.04 × 10²¹ V/m² where it is small."]}, "run_times": {"this_property": ["Our DFT code, r²SCAN single point with electric field gradients (13 atoms, 1,125 k-points): 15 s on 16 vCPUs (AMD EPYC).", "Our DFT code, r²SCAN single point with electric field gradients (13 atoms, 400 k-points): 28 s on 4 vCPUs (AMD EPYC).", "Our DFT code, r²SCAN single point (13 atoms, 400 k-points): 35 s on 4 vCPUs (AMD EPYC).", "Together these used 8.2 vCPU-minutes."]}}